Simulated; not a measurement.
{"formula": "Ba3BiP", "space_group": "Pnma", "property": "vacancy", "of": {"defect": "P vacancy", "charge": 0}, "method": {"name": "r²SCAN+rVV10 supercell, relaxed in a fixed cell", "program": "dft", "known_error": "In 25 pure metals the vacancy's energy was 0.3 eV from the measured one on average and up to 1.1 eV off, and five vacancies other than O's in compounds with a gap were 0.2 to 1.1 eV too low; no alloy or metallic compound was checked, and of magnetic compounds only two oxides, whose O vacancies were 0.3 and 0.9 eV too high."}, "notes": ["It is in a supercell of 60 atoms that repeats every 12.1 Å.", "In the compound the chemical potential of P is at most its element's, and wherever it is lower, the vacancy costs less by as much.", "This functional tends to spread electrons that may really be localised, with a distortion and a deep level, and no starting structure was made to localise a single one.", "Only the neutral defect was calculated, though in a crystal with a gap a charged one may cost less.", "The values leave out spin–orbit coupling."], "caution": "The crystal's structure or ground state is in some doubt; see the notes after the results.", "structure": {"cell": {"a": 8.824, "b": 11.883, "c": 8.239}, "sites": [["Ba", "4c", 0.0473, 0.25, 0.1125], ["Ba", "8d", 0.1937, 0.0573, 0.6896], ["Bi", "4c", 0.427, 0.25, 0.9758], ["P", "4a", 0, 0, 0]], "relaxed_in": "r²SCAN+rVV10", "starting_structure": "a guess, made by putting other elements into another crystal's structure, and relaxing or resizing it with learned potentials"}, "values": {"formation_energy_with_its_atom_put_in_its_element_eV": 3.19, "the_same_with_no_atom_moved_eV": 3.35, "element_as": "black P (space group Cmce; measured enthalpies usually start from red P or else from white P, which lies higher)", "change_of_net_moment_muB": null}, "ground_state": {"method": "r²SCAN+rVV10", "program": "dft", "energy_above_hull_meV_per_atom": 0, "magnetic_order": "none"}, "notes_on_the_results": {"notes": ["Relaxing moves the nearest atoms: 6 Ba by 0.03 Å outwards on average.", "It has no moment in this cell, where both spins share an odd number of electrons equally, though a lone vacancy would have at least one unpaired. A state with 1.0 μB lies 0.18 eV lower in this cell. It was set aside, since it lies higher once each has its estimated correction for band filling. That estimate is rough for such a vacancy, so its moment is unsure. The crystal's gap in r²SCAN+rVV10 is 0.98 eV, and the vacancy leaves 3.0 electrons in the conduction band or near it. Electrons or holes crowd the band of so small a cell, and an estimate of that, 0.41 eV, has been taken off the energy. Even so, the vacancy's energy can lie 0.5 eV from a lone one's.", "A learned potential (PET-OMat) gave DFT its first guess, and found no other low minimum by pushing the atoms around this vacancy.", "The remaining notes are on the crystal's structure and ground state.", "Learned potentials relaxed some other structures of this formula and put them higher, and DFT didn't calculate them, so one may still be lower.", "Spin–orbit coupling narrows the gap in r²SCAN+rVV10 little, if at all. In our tests on such compounds of Pb, Bi or Po, that gap was typically 20 to 30% narrower than HSE06's, which may itself be too wide."]}, "run_times": {"this_property": ["The learned potential PET-OMat, relaxations of a supercell with a vacancy (59 atoms, 1 defect position): 33 s on 16 vCPUs (AMD EPYC).", "r²SCAN+rVV10 relaxation in a fixed cell, 3 runs (6 k-points): from 71 s (59 atoms, 4 steps) to 3.8 min (59 atoms, spin-polarised, 6 steps) on 16 vCPUs (Intel Xeon), summing to 6.4 min.", "r²SCAN+rVV10 single point, 5 runs: from 27 s (20 atoms, 54 k-points) to 2.3 min (59 atoms, 6 k-points, spin-polarised) on 16 vCPUs (Intel Xeon), summing to 6.8 min.", "r²SCAN+rVV10 single point (20 atoms, 18 k-points): 22 s on 4 vCPUs (Intel Xeon).", "Together these used 3.7 vCPU-hours.", "Its runs, timed or not, include those on the perfect crystal, but not any shared ones behind its element's energy."]}}